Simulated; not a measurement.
{"formula": "Mn2SiS4", "space_group": "Pnma", "property": "Bader charges", "method": {"name": "r²SCAN, with Bader's analysis of the density", "program": "our DFT code", "known_error": "In our tests on over 100 crystals, our DFT code's and VASP's mean charges of an element differed by 0.01 e in the median, and by about 0.3 e at most, in perchlorates, where our DFT code's match a calculation with all the electrons."}, "notes": ["A Bader charge is not an oxidation state: in a salt it's usually smaller, and in an alloy it also counts how the atoms share the space.", "Our own script averages the atoms' charges, and gives any maximum of the density on a bond between two like atoms of a non-metal or metalloid to those atoms.", "The remaining notes are on the crystal's structure and ground state.", "r²SCAN can choose the wrong magnetic order, or give one to a crystal that really has none."], "caution": "The crystal's structure or ground state is in some doubt; see the notes after the results.", "values": {"mean_charges_e": {"Mn": 1.3, "Si": 2.69, "S": -1.32}, "mean_basin_volumes_Å3": {"Mn": 11.7, "Si": 5.8, "S": 27.1}}, "structure": {"cell": {"a": 12.618, "b": 7.379, "c": 5.921}, "sites": [["Mn", "4a", 0, 0, 0], ["Mn", "4c", 0.2293, 0.25, 0.4904], ["Si", "4c", 0.4102, 0.25, 0.9074], ["S", "4c", 0.0663, 0.25, 0.7373], ["S", "4c", 0.4075, 0.25, 0.2629], ["S", "8d", 0.1669, 0.5225, 0.2538]], "relaxed_in": "r²SCAN", "starting_structure": "a measured one from the Crystallography Open Database"}, "ground_state": {"method": "r²SCAN", "program": "our DFT code", "energy_above_hull_meV_per_atom": 0, "magnetic_order": "antiferromagnetic"}, "notes_on_the_results": {"notes": ["The remaining notes are on the crystal's structure and ground state.", "Without a U, the gap in r²SCAN of a compound with moments on an open d shell can be several times too narrow."]}, "run_times": {"this_property": ["Our DFT code, r²SCAN single point with Bader charges (28 atoms, 105 k-points, spin-polarised): 71 s on 16 vCPUs (AMD EPYC)."]}}